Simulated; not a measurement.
{"material": "amorphous B₂O₃ on monolayer MoTe₂", "family": "amorphous insulators on monolayer channels", "design": {"channel": "MoTe2", "host": "B", "guest": null, "share": 0.3, "nitrogen": 0}, "what": "one periodic stack of amorphous B₂O₃ and monolayer MoTe₂, with two interfaces", "formula": "Mo12B72H8O112Te24", "method": "A stack is periodic, with one perfect trigonal prismatic sheet of 12 formula units between the two faces of a film of the insulator. The film was melted and quenched alone by the learned potential PET-MAD, with every mass set to 25 u, and four hydrogens on each face, which extra anions balance (two H₂O in an oxide). Restraints kept it within 21 Å, the anions apart, and each hydrogen on an anion near its face. That potential, with D3's dispersion, laid the sheet on the film and set the stack's height. Then r²SCAN+rVV10 relaxed its atoms for up to about eight steps at Γ, and r²SCAN at one other k-point lined up the sheet and the film's middle by the potentials at their atoms. The insulator's edges are medians over 6 cells of the glass alone, which PET-MAD quenched and r²SCAN relaxed. They are from PBE0 with 1/ε∞ of exact exchange, in one snapshot of PET-MAD's zero-point and 300 K vibrations. The sheet is cut from the 2H crystal, as r²SCAN+rVV10 relaxes that. Its edges are the free sheet's in HSE06, each moved as spin–orbit coupling moves r²SCAN's. The code is our DFT code, but for the crystal, the spin–orbit shifts and the glass's ε∞, which are VASP's.", "check_against_measurements": {"summary": "This method failed its check, against 20 barriers for holes by photoemission on MoS₂ and WS₂ of one or more layers. A change of insulator was 1.31 eV off (root mean square), where 0.5 was allowed and predicting no change gives 1.28. The values were 1.0 eV off, and the worst, one each of TiO₂ and ZnO, 2.5 eV. Three changes of channel on silica were 0.95 eV off, against 0.57. Six conduction edges by internal photoemission were from 0.4 eV too low to 1.4 eV too high. These figures are from before hydrogen was tethered to the anions in the melt. The channel's gap, which the barrier for electrons subtracts, is unchecked, as are the density, the permittivity and the bonds.", "properties": {}}, "caveats": ["The barriers rest on the dipoles of the film's faces, which the potential and the assumed amount of hydrogen set, and the standard errors leave that out. The potential feels no long-range field, and nothing keeps a film unpolarised. So a stack's barriers are for the film's middle, between faces whose own can differ by 2 eV. An insulator that is grown on a sheet may meet it quite differently, and its screening of the sheet's gap isn't included.", "A stack has a gap if r²SCAN gives it over 0.3 eV at its one k-point. The others are averaged in, and the mean is unsound if they are the majority.", "By our own rule, a cell is partly crystallised if its cations' strongest Bragg peak is over half a perfect crystal's. Glassy ones have 0.15 to 0.4 of it, and some lie between.", "The hybrid's gaps of these glasses can miss those of real films by about 2 eV either way. Silica's is 9.9 eV against a measured 8.9 (Afanas'ev and Stesmans, 2000).", "The quick quench leaves defects in some films, such as molecules of water, or silicon with under four anions."], "this_stack": {"electron_barrier_ev": 4.199, "hole_barrier_ev": 4.811, "r2scan_gap_at_one_k_point_ev": 1.527}, "mean_of_all_stacks": {"electron_barrier_ev": 3.037, "hole_barrier_ev": 5.974, "percent_with_a_gap": 100.0}, "partly_crystallised": false, "strongest_bragg_peak_of_the_cations": 0.104, "closest_pair_across_without_hydrogen": {"atoms": "Te–O", "angstrom": 3.15}, "hydrogens_on_no_anion": 0, "quench_ps": 15.0, "structure_from_learned_potential": {"lattice_angstrom": [[12.271, 0.0, 0.0], [-6.135, 10.627, 0.0], [0.0, 0.0, 29.236]], "sites_fractional": [["Mo", 0.1789, 0.6852, 0.0574], ["Te", 0.8447, 0.3517, 0.9979], ["Te", 0.8453, 0.3512, 0.1194], ["Mo", 0.345, 0.0191, 0.0571], ["Te", 0.0114, 0.6852, 0.9971], ["Te", 0.0132, 0.686, 0.1195], ["Mo", 0.1775, 0.1843, 0.0568], ["Te", 0.8452, 0.8509, 0.996], ["Te", 0.8436, 0.8511, 0.1192], ["Mo", 0.3453, 0.5188, 0.0567], ["Te", 0.0109, 0.1849, 0.9955], ["Te", 0.0119, 0.1841, 0.1188], ["Mo", 0.5127, 0.852, 0.0566], ["Te", 0.1771, 0.5175, 0.9957], ["Te", 0.1789, 0.5182, 0.1185], ["Mo", 0.5126, 0.352, 0.0574], ["Te", 0.1774, 0.0171, 0.9957], ["Te", 0.179, 0.0196, 0.119], ["Mo", 0.6781, 0.6843, 0.0572], ["Te", 0.3456, 0.3514, 0.9959], ["Te", 0.3444, 0.3512, 0.1177], ["Mo", 0.8448, 0.0182, 0.0572], ["Te", 0.5124, 0.6846, 0.9949], ["Te", 0.5115, 0.685, 0.1183], ["Mo", 0.6777, 0.1843, 0.0581], ["Te", 0.3452, 0.8517, 0.9956], ["Te", 0.3463, 0.8529, 0.118], ["Mo", 0.8451, 0.5192, 0.0586], ["Te", 0.5129, 0.1851, 0.9959], ["Te", 0.5107, 0.1848, 0.1192], ["Mo", 0.0119, 0.8524, 0.0581], ["Te", 0.6799, 0.5178, 0.9958], ["Te", 0.6773, 0.5183, 0.1192], ["Mo", 0.0121, 0.351, 0.0578], ["Te", 0.6791, 0.0198, 0.9956], ["Te", 0.678, 0.0176, 0.1184], ["O", 0.2729, 0.228, 0.5598], ["B", 0.1488, 0.1311, 0.4405], ["O", 0.6943, 0.7944, 0.4441], ["B", 0.7398, 0.0411, 0.5078], ["B", 0.6693, 0.9356, 0.7452], ["B", 0.3337, 0.4164, 0.3165], ["O", 0.9808, 0.4325, 0.613], ["O", 0.624, 0.5186, 0.3801], ["B", 0.5042, 0.7244, 0.599], ["O", 0.0163, 0.3408, 0.7233], ["O", 0.2864, 0.322, 0.8067], ["O", 0.2087, 0.3824, 0.5566], ["B", 0.1148, 0.8955, 0.2568], ["B", 0.3172, 0.7, 0.729], ["O", 0.4764, 0.9988, 0.5293], ["B", 0.1794, 0.8301, 0.3237], ["O", 0.514, 0.6037, 0.4204], ["B", 0.4537, 0.5182, 0.62], ["O", 0.1242, 0.6284, 0.5763], ["O", 0.7959, 0.8605, 0.803], ["O", 0.3177, 0.0415, 0.7536], ["O", 0.4129, 0.4885, 0.6641], ["O", 0.4518, 0.4656, 0.2279], ["O", 0.0309, 0.1853, 0.5236], ["B", 0.7098, 0.8855, 0.5688], ["B", 0.0154, 0.3957, 0.8166], ["B", 0.757, 0.7287, 0.4528], ["O", 0.3764, 0.7771, 0.2284], ["O", 0.1434, 0.4662, 0.8155], ["O", 0.326, 0.5656, 0.2222], ["O", 0.9236, 0.5153, 0.9077], ["O", 0.5508, 0.1263, 0.8676], ["B", 0.735, 0.5591, 0.2979], ["B", 0.9914, 0.4306, 0.389], ["O", 0.5017, 0.287, 0.8796], ["B", 0.2307, 0.2822, 0.8481], ["B", 0.7101, 0.2418, 0.7619], ["O", 0.3827, 0.6965, 0.6067], ["O", 0.1135, 0.4895, 0.3727], ["B", 0.307, 0.6547, 0.6442], ["B", 0.5059, 0.9395, 0.4961], ["O", 0.7985, 0.2713, 0.7289], ["O", 0.272, 0.2944, 0.299], ["B", 0.3576, 0.2012, 0.5393], ["O", 0.5417, 0.641, 0.6109], ["B", 0.2108, 0.2589, 0.2585], ["B", 0.5087, 0.5807, 0.8641], ["O", 0.598, 0.9654, 0.7181], ["B", 0.3945, 0.303, 0.4628], ["B", 0.2482, 0.3147, 0.7622], ["B", 0.0414, 0.245, 0.7195], ["B", 0.9194, 0.3647, 0.7199], ["O", 0.3819, 0.1249, 0.8267], ["O", 0.6939, 0.6015, 0.4541], ["O", 0.999, 0.5935, 0.5082], ["O", 0.7725, 0.9929, 0.5437], ["B", 0.9696, 0.0738, 0.3914], ["B", 0.2916, 0.8021, 0.7946], ["B", 0.1507, 0.4215, 0.3469], ["O", 0.7992, 0.4987, 0.8427], ["O", 0.6462, 0.8136, 0.744], ["O", 0.3118, 0.9096, 0.8159], ["O", 0.0213, 0.3541, 0.5148], ["O", 0.3424, 0.3792, 0.7321], ["O", 0.4078, 0.4357, 0.5849], ["O", 0.1702, 0.8029, 0.4421], ["O", 0.8225, 0.7329, 0.6971], ["B", 0.332, 0.973, 0.2699], ["O", 0.2273, 0.3469, 0.2257], ["O", 0.7629, 0.0229, 0.7735], ["O", 0.5836, 0.8329, 0.576], ["O", 0.9244, 0.039, 0.2307], ["B", 0.8244, 0.9839, 0.8028], ["B", 0.6987, 0.4717, 0.3733], ["O", 0.9491, 0.4837, 0.7086], ["B", 0.4201, 0.8071, 0.4263], ["B", 0.6426, 0.8192, 0.2447], ["O", 0.2274, 0.6889, 0.817], ["B", 0.1012, 0.3139, 0.5335], ["O", 0.7747, 0.2459, 0.8968], ["O", 0.5168, 0.7949, 0.4122], ["O", 0.8884, 0.8039, 0.4595], ["O", 0.0823, 0.8131, 0.2931], ["B", 0.6752, 0.3733, 0.6363], ["B", 0.8681, 0.4108, 0.5969], ["O", 0.7579, 0.8248, 0.2566], ["O", 0.3002, 0.9805, 0.4884], ["B", 0.8684, 0.8714, 0.6172], ["B", 0.7798, 0.6497, 0.7331], ["O", 0.983, 0.1544, 0.6873], ["O", 0.6923, 0.9403, 0.2265], ["B", 0.575, 0.5296, 0.4261], ["O", 0.0846, 0.0069, 0.4561], ["O", 0.8355, 0.6859, 0.2901], ["O", 0.0643, 0.3043, 0.3307], ["B", 0.8966, 0.5572, 0.7039], ["O", 0.1068, 0.0548, 0.6699], ["O", 0.1434, 0.7735, 0.3638], ["O", 0.2616, 0.5884, 0.753], ["B", 0.0313, 0.0313, 0.2392], ["B", 0.5527, 0.0453, 0.7243], ["O", 0.9125, 0.6925, 0.8812], ["O", 0.6279, 0.9794, 0.4863], ["O", 0.5282, 0.7201, 0.2485], ["O", 0.3362, 0.8076, 0.7513], ["B", 0.8305, 0.4434, 0.4317], ["O", 0.4776, 0.4026, 0.4394], ["B", 0.3423, 0.3764, 0.6852], ["B", 0.2164, 0.7875, 0.4025], ["O", 0.0789, 0.1654, 0.4117], ["O", 0.9326, 0.6359, 0.6665], ["B", 0.0001, 0.0636, 0.6666], ["O", 0.2347, 0.9579, 0.2407], ["B", 0.4397, 0.3528, 0.8779], ["O", 0.4526, 0.0534, 0.2591], ["B", 0.8801, 0.5697, 0.877], ["B", 0.9471, 0.2233, 0.5074], ["B", 0.9653, 0.9183, 0.4401], ["O", 0.5931, 0.3969, 0.6472], ["B", 0.8229, 0.4226, 0.8159], ["O", 0.3195, 0.1093, 0.6783], ["O", 0.7225, 0.3176, 0.7983], ["B", 0.3819, 0.0263, 0.525], ["B", 0.8892, 0.4833, 0.5134], ["O", 0.9207, 0.0624, 0.8307], ["B", 0.5174, 0.4932, 0.2687], ["B", 0.9588, 0.238, 0.3577], ["O", 0.9142, 0.3021, 0.3822], ["O", 0.7108, 0.6651, 0.766], ["B", 0.3406, 0.0231, 0.7974], ["B", 0.8064, 0.9467, 0.2372], ["B", 0.3656, 0.0626, 0.7099], ["O", 0.5176, 0.4827, 0.8749], ["O", 0.8379, 0.434, 0.5557], ["O", 0.9075, 0.1107, 0.3615], ["O", 0.3244, 0.7842, 0.3963], ["B", 0.4101, 0.6882, 0.2326], ["O", 0.1852, 0.7847, 0.5231], ["O", 0.752, 0.4892, 0.3284], ["O", 0.7772, 0.8329, 0.5854], ["B", 0.9955, 0.1887, 0.836], ["O", 0.2679, 0.2672, 0.662], ["O", 0.7681, 0.3526, 0.6287], ["B", 0.7152, 0.7787, 0.7708], ["O", 0.9232, 0.9502, 0.4006], ["O", 0.0216, 0.915, 0.2395], ["O", 0.372, 0.105, 0.5554], ["O", 0.5968, 0.1338, 0.7591], ["O", 0.4296, 0.2717, 0.5036], ["O", 0.6534, 0.9407, 0.8792], ["O", 0.4596, 0.4887, 0.3086], ["O", 0.8144, 0.5585, 0.736], ["O", 0.9503, 0.4964, 0.4126], ["B", 0.893, 0.7228, 0.6623], ["B", 0.6669, 0.1861, 0.8819], ["B", 0.2112, 0.5824, 0.7954], ["B", 0.0964, 0.5403, 0.6088], ["B", 0.5744, 0.7284, 0.4264], ["O", 0.2699, 0.22, 0.4482], ["O", 0.954, 0.2688, 0.8239], ["B", 0.4748, 0.1783, 0.8574], ["O", 0.3015, 0.9091, 0.3105], ["B", 0.0997, 0.6656, 0.5355], ["O", 0.8293, 0.158, 0.4918], ["O", 0.8145, 0.4222, 0.4773], ["O", 0.1836, 0.561, 0.6417], ["O", 0.9209, 0.7963, 0.6251], ["O", 0.9465, 0.4538, 0.8092], ["O", 0.6419, 0.5302, 0.2669], ["B", 0.3372, 0.4604, 0.2248], ["B", 0.2313, 0.1435, 0.6712], ["O", 0.3556, 0.7104, 0.6855], ["O", 0.9005, 0.9787, 0.6415], ["O", 0.1243, 0.2406, 0.7504], ["O", 0.1418, 0.1341, 0.2483], ["O", 0.2753, 0.4711, 0.3372], ["B", 0.296, 0.3463, 0.568], ["O", 0.7293, 0.4095, 0.4046], ["O", 0.3134, 0.2998, 0.8833], ["O", 0.5063, 0.6769, 0.8552], ["B", 0.2204, 0.8542, 0.4838], ["O", 0.4126, 0.8471, 0.4699], ["O", 0.1076, 0.2284, 0.8584], ["O", 0.4588, 0.038, 0.6974], ["H", 0.2927, 0.7423, 0.2161], ["H", 0.9249, 0.7238, 0.3001], ["H", 0.812, 0.7457, 0.2746], ["H", 0.4621, 0.0898, 0.2292], ["H", 0.5974, 0.8536, 0.8706], ["H", 0.8832, 0.4248, 0.9034], ["H", 0.7302, 0.9434, 0.888], ["H", 0.9734, 0.7343, 0.9051]]}, "structure_after_r2scan": {"lattice_angstrom": [[12.271, 0.0, 0.0], [-6.135, 10.627, 0.0], [0.0, 0.0, 29.236]], "sites_fractional": [["Mo", 0.1999, 0.7495, 0.0609], ["Te", 0.8685, 0.4164, 0.0026], ["Te", 0.8692, 0.4181, 0.1224], ["Mo", 0.3682, 0.0883, 0.0613], ["Te", 0.0353, 0.752, 0.9994], ["Te", 0.0368, 0.7525, 0.1233], ["Mo", 0.1987, 0.248, 0.0609], ["Te", 0.8696, 0.919, 0.0006], ["Te", 0.8686, 0.9174, 0.1214], ["Mo", 0.3689, 0.5883, 0.0606], ["Te", 0.0349, 0.2519, 0.9991], ["Te", 0.0359, 0.2509, 0.1237], ["Mo", 0.539, 0.9188, 0.0611], ["Te", 0.2012, 0.5844, 0.9989], ["Te", 0.2034, 0.5866, 0.123], ["Mo", 0.54, 0.4189, 0.0612], ["Te", 0.2024, 0.0851, 0.9987], ["Te", 0.2022, 0.086, 0.1235], ["Mo", 0.7002, 0.7474, 0.0606], ["Te", 0.3696, 0.4183, 0.0005], ["Te", 0.369, 0.4185, 0.1205], ["Mo", 0.8684, 0.0881, 0.0615], ["Te", 0.5363, 0.7521, 0.9987], ["Te", 0.5369, 0.7513, 0.1219], ["Mo", 0.6987, 0.2471, 0.0622], ["Te", 0.3695, 0.9193, 0.0005], ["Te", 0.3692, 0.9192, 0.1214], ["Mo", 0.869, 0.5879, 0.0617], ["Te", 0.5367, 0.2512, 0.9996], ["Te", 0.5347, 0.2516, 0.1237], ["Mo", 0.0396, 0.9194, 0.0613], ["Te", 0.7035, 0.5838, 0.9986], ["Te", 0.7025, 0.5851, 0.1236], ["Mo", 0.0394, 0.4182, 0.0619], ["Te", 0.7022, 0.0851, 0.9993], ["Te", 0.7017, 0.084, 0.1239], ["O", 0.2473, 0.1616, 0.5603], ["B", 0.1529, 0.1021, 0.4319], ["O", 0.6903, 0.7499, 0.4243], ["B", 0.7247, 0.0037, 0.5017], ["B", 0.6581, 0.9316, 0.7453], ["B", 0.3654, 0.4495, 0.3259], ["O", 0.9477, 0.4132, 0.6178], ["O", 0.5981, 0.4507, 0.3788], ["B", 0.4702, 0.6869, 0.5873], ["O", 0.0009, 0.3352, 0.7221], ["O", 0.2866, 0.33, 0.7999], ["O", 0.1783, 0.3125, 0.5634], ["B", 0.1438, 0.9186, 0.2594], ["B", 0.2983, 0.6938, 0.723], ["O", 0.4591, 0.9451, 0.5237], ["B", 0.1934, 0.8246, 0.3224], ["O", 0.5013, 0.5491, 0.4199], ["B", 0.4226, 0.4767, 0.6062], ["O", 0.087, 0.6064, 0.5789], ["O", 0.7923, 0.8605, 0.8007], ["O", 0.3165, 0.0479, 0.7526], ["O", 0.3838, 0.4696, 0.6506], ["O", 0.4833, 0.473, 0.2375], ["O", 0.0314, 0.1551, 0.5064], ["B", 0.6821, 0.8569, 0.5671], ["B", 0.0043, 0.3953, 0.8163], ["B", 0.7582, 0.6931, 0.438], ["O", 0.4033, 0.7815, 0.2249], ["O", 0.1319, 0.4667, 0.8123], ["O", 0.3597, 0.5714, 0.223], ["O", 0.9154, 0.5473, 0.9064], ["O", 0.5513, 0.1328, 0.8706], ["B", 0.7655, 0.583, 0.309], ["B", 0.9902, 0.3932, 0.3958], ["O", 0.5012, 0.2934, 0.8771], ["B", 0.2328, 0.2908, 0.842], ["B", 0.6974, 0.2366, 0.7634], ["O", 0.3556, 0.6658, 0.6016], ["O", 0.1139, 0.4694, 0.3828], ["B", 0.2828, 0.6321, 0.6398], ["B", 0.492, 0.8862, 0.4911], ["O", 0.7844, 0.2681, 0.7297], ["O", 0.3153, 0.325, 0.3125], ["B", 0.3276, 0.1315, 0.5379], ["O", 0.4987, 0.5931, 0.588], ["B", 0.2434, 0.2774, 0.2744], ["B", 0.525, 0.5926, 0.8576], ["O", 0.5866, 0.9611, 0.7178], ["B", 0.3906, 0.2577, 0.4637], ["B", 0.2401, 0.318, 0.7566], ["B", 0.028, 0.2411, 0.7178], ["B", 0.9051, 0.3607, 0.7206], ["O", 0.3843, 0.1258, 0.8261], ["O", 0.6995, 0.5676, 0.4454], ["O", 0.9553, 0.5558, 0.5118], ["O", 0.7526, 0.9621, 0.5411], ["B", 0.9848, 0.0544, 0.3787], ["B", 0.2876, 0.8024, 0.7897], ["B", 0.1667, 0.4247, 0.3525], ["O", 0.7813, 0.4965, 0.8413], ["O", 0.6287, 0.8075, 0.7467], ["O", 0.3176, 0.912, 0.8117], ["O", 0.9831, 0.2914, 0.5307], ["O", 0.3261, 0.3818, 0.7234], ["O", 0.3886, 0.3733, 0.5798], ["O", 0.1485, 0.7376, 0.4387], ["O", 0.808, 0.7287, 0.7001], ["B", 0.3565, 0.9744, 0.2735], ["O", 0.2586, 0.3544, 0.2376], ["O", 0.7573, 0.0212, 0.7708], ["O", 0.5541, 0.8001, 0.5677], ["O", 0.9552, 0.0663, 0.241], ["B", 0.8213, 0.9842, 0.8001], ["B", 0.702, 0.4428, 0.3746], ["O", 0.9364, 0.4814, 0.7111], ["B", 0.4074, 0.7544, 0.4223], ["B", 0.6742, 0.8382, 0.2463], ["O", 0.2251, 0.6907, 0.8132], ["B", 0.0777, 0.259, 0.5361], ["O", 0.775, 0.2709, 0.8985], ["O", 0.4968, 0.7347, 0.4051], ["O", 0.8891, 0.7745, 0.444], ["O", 0.1032, 0.8268, 0.293], ["B", 0.6384, 0.3459, 0.6463], ["B", 0.8329, 0.3873, 0.6025], ["O", 0.7887, 0.8473, 0.2622], ["O", 0.2878, 0.9238, 0.4793], ["B", 0.8465, 0.862, 0.6192], ["B", 0.7639, 0.6439, 0.7359], ["O", 0.9686, 0.1493, 0.6859], ["O", 0.7237, 0.9606, 0.2297], ["B", 0.5674, 0.4794, 0.425], ["O", 0.0855, 0.9751, 0.4447], ["O", 0.8624, 0.712, 0.302], ["O", 0.092, 0.3127, 0.3295], ["B", 0.8819, 0.5531, 0.7063], ["O", 0.0854, 0.041, 0.6704], ["O", 0.1458, 0.7543, 0.3598], ["O", 0.2425, 0.5836, 0.7478], ["B", 0.0609, 0.0577, 0.2509], ["B", 0.5438, 0.043, 0.7238], ["O", 0.863, 0.6945, 0.8759], ["O", 0.6154, 0.9383, 0.4788], ["O", 0.562, 0.735, 0.2467], ["O", 0.3204, 0.8035, 0.7448], ["B", 0.8165, 0.3967, 0.4363], ["O", 0.4899, 0.3648, 0.4502], ["B", 0.3218, 0.3646, 0.6771], ["B", 0.2082, 0.7481, 0.3987], ["O", 0.089, 0.141, 0.4024], ["O", 0.9176, 0.6319, 0.6689], ["B", 0.9833, 0.0572, 0.6654], ["O", 0.266, 0.9796, 0.2459], ["B", 0.4422, 0.3619, 0.874], ["O", 0.4799, 0.046, 0.2646], ["B", 0.8552, 0.58, 0.8746], ["B", 0.932, 0.1809, 0.5042], ["B", 0.9679, 0.8905, 0.4261], ["O", 0.55, 0.356, 0.6603], ["B", 0.8095, 0.4192, 0.8174], ["O", 0.297, 0.0885, 0.6758], ["O", 0.711, 0.3107, 0.8003], ["B", 0.3601, 0.9651, 0.5187], ["B", 0.8477, 0.4436, 0.5177], ["O", 0.926, 0.0662, 0.8239], ["B", 0.5459, 0.5184, 0.2781], ["B", 0.982, 0.2278, 0.3512], ["O", 0.9236, 0.2711, 0.3795], ["O", 0.693, 0.658, 0.7681], ["B", 0.3439, 0.0272, 0.7956], ["B", 0.8373, 0.9708, 0.2438], ["B", 0.3568, 0.0592, 0.7082], ["O", 0.5227, 0.4913, 0.8716], ["O", 0.7969, 0.3965, 0.5602], ["O", 0.9357, 0.1003, 0.3468], ["O", 0.3187, 0.7508, 0.3926], ["B", 0.4418, 0.6964, 0.2308], ["O", 0.1455, 0.7476, 0.5202], ["O", 0.7873, 0.5137, 0.3387], ["O", 0.7431, 0.8103, 0.5922], ["B", 0.9952, 0.192, 0.8314], ["O", 0.2492, 0.2485, 0.6581], ["O", 0.7385, 0.3399, 0.6363], ["B", 0.701, 0.7742, 0.7725], ["O", 0.9324, 0.9285, 0.3864], ["O", 0.055, 0.9446, 0.2428], ["O", 0.3347, 0.029, 0.5513], ["O", 0.585, 0.1276, 0.7599], ["O", 0.4024, 0.2037, 0.5035], ["O", 0.6782, 0.9516, 0.8706], ["O", 0.486, 0.5356, 0.3144], ["O", 0.7985, 0.5526, 0.7381], ["O", 0.9406, 0.4364, 0.4267], ["B", 0.8777, 0.7184, 0.6651], ["B", 0.6674, 0.2019, 0.8848], ["B", 0.1995, 0.5813, 0.7913], ["B", 0.064, 0.5173, 0.6108], ["B", 0.5623, 0.6752, 0.4172], ["O", 0.273, 0.1905, 0.4416], ["O", 0.9459, 0.2684, 0.8233], ["B", 0.4757, 0.1825, 0.8572], ["O", 0.3173, 0.8977, 0.3114], ["B", 0.0591, 0.6332, 0.5368], ["O", 0.8185, 0.1161, 0.4844], ["O", 0.779, 0.3779, 0.4809], ["O", 0.1593, 0.5362, 0.6395], ["O", 0.903, 0.7909, 0.6277], ["O", 0.9338, 0.4525, 0.8116], ["O", 0.6689, 0.5507, 0.2801], ["B", 0.3685, 0.4661, 0.2313], ["B", 0.2114, 0.1259, 0.6695], ["O", 0.3326, 0.6999, 0.679], ["O", 0.885, 0.9771, 0.6384], ["O", 0.1146, 0.2408, 0.7478], ["O", 0.1638, 0.1508, 0.2709], ["O", 0.2929, 0.4916, 0.3455], ["B", 0.272, 0.2805, 0.5683], ["O", 0.7342, 0.3731, 0.4017], ["O", 0.316, 0.3112, 0.877], ["O", 0.5304, 0.6908, 0.8455], ["B", 0.1923, 0.8016, 0.4788], ["O", 0.4023, 0.784, 0.4677], ["O", 0.1097, 0.2357, 0.8522], ["O", 0.454, 0.0406, 0.6957], ["H", 0.3197, 0.7418, 0.212], ["H", 0.9562, 0.7495, 0.3054], ["H", 0.8373, 0.7682, 0.2843], ["H", 0.4975, 0.0936, 0.2368], ["H", 0.6187, 0.8629, 0.8654], ["H", 0.8875, 0.458, 0.9049], ["H", 0.7405, 0.9516, 0.8906], ["H", 0.9161, 0.7461, 0.9004]]}, "definitions": "The barrier for holes is the channel's valence edge less the insulator's, and that for electrons is the insulator's conduction edge less the channel's. By our own rule, the glass's valence edge passes over one filled level for every 20 anions, which in oxides usually puts it 0.2 to 0.7 eV under the highest, and with nitrogen can put it further. Its conduction edge passes over up to as many empty levels that are spread over fewer than ten atoms.", "run_times": ["r²SCAN and HSE06 on the channel in our DFT code, 2 runs (3 to 12 atoms): 17 to 235 s each on 16 vCPUs (AMD EPYC, Intel Xeon).", "melt, quench and vibrations of the glass with PET-MAD, 6 runs (130 atoms): 1,594 to 1,760 s each on 4 vCPUs (Intel Xeon).", "r²SCAN relaxation of the glass in our DFT code, 6 runs (130 atoms): 505 to 1,236 s each on 16 vCPUs (AMD EPYC, Intel Xeon).", "levels of the glass in our DFT code, once with HSE06 and twice with dielectric-dependent PBE0, 6 runs (130 atoms): 222 to 370 s each on 16 vCPUs (AMD EPYC, Intel Xeon).", "melt and quench of the film with PET-MAD, 16 runs (192 atoms): 2,546 to 3,431 s each on 4 vCPUs (AMD EPYC).", "relaxation of the sheet on the film with PET-MAD and D3, 16 runs (228 atoms): 662 to 949 s each on 4 vCPUs (AMD EPYC).", "r²SCAN+rVV10 relaxation of the stack in our DFT code, 16 runs (228 atoms): 92 to 253 s each on 16 vCPUs (AMD EPYC, Intel Xeon)."]}